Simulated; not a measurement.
{"formula": "HfZrO4", "space_group": "Cmmm", "property": "a dopant's or impurity's charge states, levels and formation energy", "of": {"defect": "Mn on Hf's site"}, "series": ["Guests on Hf's site in HfZrO4 (Cmmm)", "Mn on Hf's site in different crystals"], "results": {"r²SCAN": {"method": {"name": "r²SCAN supercell at one k-point, searched from several starting structures in PBEsol, corrected for its size, and set against HSE06's band edges", "program": "VASP 6.6.1 for the supercells and the alignment of the band edges, and our DFT code for the host's permittivities, gap in HSE06 and competing phases, with our own scripts for the search, the relaxations and the size correction", "known_error": "As it's run here, against 45 measured levels of 3d metals on a site (19 in Si or Ge), this method was 0.21 eV off on average, or 17% of the gap (101% at worst), and mostly too high, where guessing mid-gap is 24% off. Any that it didn't find in the gap (8) count as at its edge. That missed our pass mark, since it often mistook the change from one guest to another. As it's run here, 30 levels of 3d metals were 0.19 eV from measured ones on average, or 22% of their mean depth, and mostly too high. Any that it didn't find in the gap (1) count as at its edge. The tests of the method as it's run here weren't blind: the calculation, and our rules for which values count, were refined after results on those cases had been seen, though nothing was fitted to them. With earlier builds and no larger supercell, a blind test passed our mark on 28 levels of Ti to Cu, nearly all in tetrahedral semiconductors, whose depths were 0.18 eV from measured ones on average (21% of the mean depth), though both in gaps of over 3.5 eV were 0.8 eV too high. Formation energies were checked only for 8 interstitial 3d metals in Si, and were 0.43 eV (16%) from measured ones on average, and mostly too low.", "formation_energies": "They are VASP's, all lowered by 0.30 eV, which is our DFT code's difference from it on single points at a charge of −1, each with its own elements. That is because VASP's PAW files here are lighter. At a charge of −2 the shifted energy still lies about 0.13 eV below our DFT code's. The codes' difference can change with the guest's valence and bonds, so at another charge most of that shift may not apply."}, "values": {"host_band_gap_in_HSE06_eV": 5.3, "stable_charges": null, "transition_levels": null, "formation_energy_with_fermi_level_at_valence_band_top_eV": {"+2": null}, "formation_energy_with_fermi_level_in_mid_gap_eV": null, "growth_for_these_energies": {"favours_the_defect": "most", "chemical_potentials_from_elements_at_0_K_eV": {"Mn": -4.0, "Hf": -9.21}, "in_equilibrium_with": ["the phases into which the crystal would decompose, in its place", "solid MnO₂ from the Materials Project", "solid HfO₂ from the Materials Project"]}}, "bader_charges": {"method": "Bader's partition of r²SCAN's density in our DFT code, on VASP's structures and spins, in units of e. They are usually much smaller than formal charges.", "by_the_cell's_charge": {"+3": {"guest": 2.14, "atom_that_it_replaces": 2.75, "nearest_neighbours": [{"element": "O", "count": 5, "mean_charge": -0.99, "in_the_perfect_crystal": -1.37}]}, "0": {"guest": 2.04, "atom_that_it_replaces": 2.75, "nearest_neighbours": [{"element": "O", "count": 6, "mean_charge": -1.26, "in_the_perfect_crystal": -1.37}]}, "−1": {"guest": 1.87, "atom_that_it_replaces": 2.75, "nearest_neighbours": [{"element": "O", "count": 6, "mean_charge": -1.31, "in_the_perfect_crystal": -1.37}]}, "−2": {"guest": 1.57, "atom_that_it_replaces": 2.75, "nearest_neighbours": [{"element": "O", "count": 6, "mean_charge": -1.34, "in_the_perfect_crystal": -1.37}]}}}, "second_code": {"method": "Our DFT code repeated the stable states in r²SCAN as single points on VASP's structures and spins, with its own PAW files and its own energies of the elements. It then searched each for a lower electronic state, with the spin free and the atoms held. The structures, the band edges, any change in a larger supercell and any hydrogen-like estimate are taken from the first calculation, so those aren't checked.", "search_by_charge": {"+3": "It found a state 0.44 eV below its first run, with a net moment of 2.0 μB.", "0": "It found no state more than 0.05 eV lower.", "−1": "It found no state more than 0.05 eV lower.", "−2": "It found no state more than 0.05 eV lower."}}}, "HSE06": {"method": {"name": "HSE06 supercell at one k-point, with the atoms relaxed from where r²SCAN left them after a search in PBEsol, and also from where the other hybrid did, and corrected for its size", "program": "Our DFT code, after the semilocal runs in VASP 6.6.1, with our own scripts for the search, the relaxations and the size correction", "known_error": "As it's run here, against 45 measured levels of 3d metals on a site (19 in Si or Ge), this method was 0.18 eV off on average, or 16% of the gap (101% at worst), where guessing mid-gap is 24% off. Any that it didn't find in the gap (7) count as at its edge. That missed our pass mark, since it often mistook the change from one guest to another. As it's run here, 30 levels of 3d metals were 0.18 eV from measured ones on average, or 21% of their mean depth. Any that it didn't find in the gap (5) count as at its edge. The tests of the method as it's run here weren't blind: the calculation, and our rules for which values count, were refined after results on those cases had been seen, though nothing was fitted to them."}, "values": {"host_band_gap_eV": 5.36, "stable_charges": null, "transition_levels": [{"charges": "+1/0", "above_valence_band_eV": null, "below_conduction_band_eV": null}, {"charges": "0/-1", "above_valence_band_eV": null, "below_conduction_band_eV": null}, {"charges": "-1/-2", "above_valence_band_eV": null, "below_conduction_band_eV": null}]}}, "DD-RSH-CAM": {"method": {"name": "DD-RSH-CAM supercell at one k-point, with the atoms relaxed from where r²SCAN left them after a search in PBEsol, and also from where the other hybrid did, and corrected for its size", "program": "Our DFT code, after the semilocal runs in VASP 6.6.1, with our own scripts for the search, the relaxations and the size correction", "known_error": "As it's run here, against 42 measured levels of 3d metals on a site (19 in Si or Ge), this method was 0.23 eV off on average, or 19% of the gap (89% at worst), where guessing mid-gap is 24% off. Any that it didn't find in the gap (7) count as at its edge. That missed our pass mark, since it often mistook the change from one guest to another. It gave no value for 3 more. As it's run here, 27 levels of 3d metals were 0.44 eV from measured ones on average, or 51% of their mean depth. We count that as a miss. Any that it didn't find in the gap (7) count as at its edge. It gave no value for 3 more, which may be the harder ones. The tests of the method as it's run here weren't blind: the calculation, and our rules for which values count, were refined after results on those cases had been seen, though nothing was fitted to them."}, "values": {"host_band_gap_eV": 6.52, "stable_charges": null, "transition_levels": [{"charges": "+1/0", "above_valence_band_eV": null, "below_conduction_band_eV": null}, {"charges": "0/-1", "above_valence_band_eV": null, "below_conduction_band_eV": null}, {"charges": "-1/-2", "above_valence_band_eV": null, "below_conduction_band_eV": null}]}}}, "agreement": "No functional gave this defect settled charges or levels, so there are none to compare. At a charge of +3 their spins differ, with a net moment of 0 μB in r²SCAN, 2 μB in HSE06 and 2 μB in DD-RSH-CAM. At a charge of +1 their spins differ, with a net moment of 4 μB in r²SCAN, 2 μB in HSE06 and 2 μB in DD-RSH-CAM.", "explaining_quantities": {"about": "These are for the first supercell, and the charges that came out stable, except those whose energy is only an estimate. Each functional relaxes from the last one's structure, and stops once it's predicted to gain under 8 meV more (16 in r²SCAN, after its first step), so distances may be a few hundredths of an Å off its own minimum, or still the last one's. One k-point can split bonds that should be equal, by as much as 6% for a soft centre in a narrow gap, and so a splitting of that size doesn't show a real distortion. A guest's move off its site may be false too. Orbitals are Kohn–Sham ones at the supercell's one k-point, which misses the band edges, and count from that functional's own valence-band top with no correction for the cell's charge, so they aren't transition levels. The nearest atoms needn't all be bonded.", "host_band_edges_on_r²SCAN's_structure_with_the_mean_potentials_aligned": {"r²SCAN": {"valence_band_top_eV": 0.0, "conduction_band_bottom_eV": 4.17}, "HSE06": {"valence_band_top_eV": -0.7, "conduction_band_bottom_eV": 4.59}}, "host_static_permittivity_in_r²SCAN_principal_values": [27.3, 30.3, 32.2], "r²SCAN": {"moments_and_shares": "within VASP's atomic spheres", "nearest_atoms_of_the_replaced_atom_Å": {"O": [2.08, 2.08, 2.09, 2.09, 2.09, 2.09]}, "by_charge": {"+3": {"is_settled": false, "no_atom_moved_in_this_functional": true, "nearest_atoms_Å": {"O": [1.73, 1.75, 1.76, 1.85, 1.86, 2.28]}, "guest_off_its_site_Å": 0.24, "largest_move_of_a_host_atom_Å": 0.37, "the_cell's_moment_μB": 0, "highest_filled_orbital": {"eV": -0.1, "percent_on_the_guest": 3}, "lowest_empty_orbital": {"eV": -0.05, "percent_on_the_guest": 60}}, "0": {"is_settled": false, "no_atom_moved_in_this_functional": true, "nearest_atoms_Å": {"O": [1.96, 1.96, 1.96, 1.97, 1.97, 1.97]}, "guest_off_its_site_Å": 0.0, "largest_move_of_a_host_atom_Å": 0.14, "the_cell's_moment_μB": 3, "moment_on_the_guest_μB": 2.93, "highest_filled_orbital": {"eV": -0.06, "percent_on_the_guest": 0}, "lowest_empty_orbital": {"eV": 2.08, "percent_on_the_guest": 58}}, "-1": {"is_settled": false, "no_atom_moved_in_this_functional": true, "nearest_atoms_Å": {"O": [2.0, 2.0, 2.02, 2.02, 2.13, 2.13]}, "guest_off_its_site_Å": 0.0, "largest_move_of_a_host_atom_Å": 0.09, "the_cell's_moment_μB": 4, "moment_on_the_guest_μB": 3.75, "highest_filled_orbital": {"eV": 1.45, "percent_on_the_guest": 61}, "lowest_empty_orbital": {"eV": 2.37, "percent_on_the_guest": 63}}, "-2": {"is_settled": false, "nearest_atoms_Å": {"O": [2.12, 2.12, 2.21, 2.21, 2.21, 2.21]}, "guest_off_its_site_Å": 0.0, "largest_move_of_a_host_atom_Å": 0.12, "the_cell's_moment_μB": 5, "moment_on_the_guest_μB": 4.51, "highest_filled_orbital": {"eV": 1.96, "percent_on_the_guest": 71}, "lowest_empty_orbital": {"eV": 4.36, "percent_on_the_guest": 0}}}}, "HSE06": {"moments_and_shares": "Hirshfeld's and Voronoi's, in our DFT code", "nearest_atoms_of_the_replaced_atom_Å": {"O": [2.09, 2.09, 2.1, 2.1, 2.1, 2.1]}, "by_charge": {"+3": {"is_settled": false, "nearest_atoms_Å": {"O": [1.9, 1.9, 1.9, 1.9, 1.93, 1.93]}, "guest_off_its_site_Å": 0.0, "largest_move_of_a_host_atom_Å": 0.21, "the_cell's_moment_μB": 2, "moment_on_the_guest_μB": 2.81, "highest_filled_orbital": {"eV": -0.14, "percent_on_the_guest": 1}, "lowest_empty_orbital": {"eV": 1.29, "percent_on_the_guest": 1}}, "+1": {"is_settled": false, "nearest_atoms_Å": {"O": [1.86, 1.94, 1.94, 1.94, 1.94, 2.02]}, "guest_off_its_site_Å": 0.11, "largest_move_of_a_host_atom_Å": 0.19, "the_cell's_moment_μB": 2, "moment_on_the_guest_μB": 2.9, "highest_filled_orbital": {"eV": -0.12, "percent_on_the_guest": 0}, "lowest_empty_orbital": {"eV": 1.84, "percent_on_the_guest": 2}}, "0": {"is_settled": false, "nearest_atoms_Å": {"O": [1.95, 1.95, 1.96, 1.96, 1.97, 1.97]}, "guest_off_its_site_Å": 0.0, "largest_move_of_a_host_atom_Å": 0.14, "the_cell's_moment_μB": 3, "moment_on_the_guest_μB": 2.98, "highest_filled_orbital": {"eV": -0.04, "percent_on_the_guest": 0}, "lowest_empty_orbital": {"eV": 3.2, "percent_on_the_guest": 51}}, "-1": {"is_settled": false, "nearest_atoms_Å": {"O": [2.0, 2.0, 2.02, 2.02, 2.16, 2.16]}, "guest_off_its_site_Å": 0.0, "largest_move_of_a_host_atom_Å": 0.1, "the_cell's_moment_μB": 4, "moment_on_the_guest_μB": 3.74, "highest_filled_orbital": {"eV": 0.76, "percent_on_the_guest": 39}, "lowest_empty_orbital": {"eV": 3.69, "percent_on_the_guest": 58}}, "-2": {"is_settled": false, "nearest_atoms_Å": {"O": [2.14, 2.14, 2.22, 2.22, 2.22, 2.22]}, "guest_off_its_site_Å": 0.0, "largest_move_of_a_host_atom_Å": 0.12, "the_cell's_moment_μB": 5, "moment_on_the_guest_μB": 4.56, "highest_filled_orbital": {"eV": 1.48, "percent_on_the_guest": 58}, "lowest_empty_orbital": {"eV": 5.51, "percent_on_the_guest": 0}}}}, "DD-RSH-CAM": {"moments_and_shares": "Hirshfeld's and Voronoi's, in our DFT code", "nearest_atoms_of_the_replaced_atom_Å": {"O": [2.09, 2.09, 2.09, 2.09, 2.1, 2.1]}, "by_charge": {"+3": {"is_settled": false, "nearest_atoms_Å": {"O": [1.9, 1.89, 1.91, 1.91, 1.93, 1.93]}, "guest_off_its_site_Å": 0.0, "largest_move_of_a_host_atom_Å": 0.22, "the_cell's_moment_μB": 2, "moment_on_the_guest_μB": 3.09, "highest_filled_orbital": {"eV": -0.14, "percent_on_the_guest": 0}, "lowest_empty_orbital": {"eV": 3.3, "percent_on_the_guest": 1}}, "+1": {"is_settled": false, "nearest_atoms_Å": {"O": [1.85, 1.94, 1.94, 1.94, 1.94, 2.04]}, "guest_off_its_site_Å": 0.13, "largest_move_of_a_host_atom_Å": 0.19, "the_cell's_moment_μB": 2, "moment_on_the_guest_μB": 3.16, "highest_filled_orbital": {"eV": -0.12, "percent_on_the_guest": 0}, "lowest_empty_orbital": {"eV": 3.79, "percent_on_the_guest": 1}}, "0": {"is_settled": false, "nearest_atoms_Å": {"O": [1.96, 1.96, 1.96, 1.96, 1.98, 1.98]}, "guest_off_its_site_Å": 0.0, "largest_move_of_a_host_atom_Å": 0.14, "the_cell's_moment_μB": 3, "moment_on_the_guest_μB": 3.25, "highest_filled_orbital": {"eV": -0.06, "percent_on_the_guest": 0}, "lowest_empty_orbital": {"eV": 4.17, "percent_on_the_guest": 48}}, "-1": {"is_settled": false, "nearest_atoms_Å": {"O": [2.0, 2.0, 2.02, 2.02, 2.17, 2.17]}, "guest_off_its_site_Å": 0.0, "largest_move_of_a_host_atom_Å": 0.1, "the_cell's_moment_μB": 4, "moment_on_the_guest_μB": 3.83, "highest_filled_orbital": {"eV": 0.06, "percent_on_the_guest": 20}, "lowest_empty_orbital": {"eV": 5.14, "percent_on_the_guest": 60}}, "-2": {"is_settled": false, "nearest_atoms_Å": {"O": [2.17, 2.16, 2.23, 2.23, 2.23, 2.23]}, "guest_off_its_site_Å": 0.0, "largest_move_of_a_host_atom_Å": 0.13, "the_cell's_moment_μB": 5, "moment_on_the_guest_μB": 4.65, "highest_filled_orbital": {"eV": 0.66, "percent_on_the_guest": 37}, "lowest_empty_orbital": {"eV": 6.66, "percent_on_the_guest": 0}}}}}, "structure": {"host": {"relaxed_in": "r²SCAN", "relaxed_by": "our DFT code", "cell": {"a": 6.855, "b": 6.871, "c": 3.238}, "sites": [["Hf", "2a", 0, 0, 0], ["Zr", "2c", 0.5, 0, 0.5], ["O", "4g", 0.3043, 0, 0], ["O", "4j", 0, 0.1935, 0.5]], "starting_structure": "a calculated one from the Materials Project"}, "defect_in_r²SCAN": {"supercell_vectors_Å": [[6.855, -6.871, 0.0], [-6.855, -6.871, 0.0], [0.0, 0.0, -9.715]], "the_16_nearest_atoms_from_the_guest_by_charge_Å": {"+3, not settled": [["O", -1.73, 0.0, 0.03], ["O", 0.22, 1.22, -1.24], ["O", 0.22, -1.22, -1.24], ["O", 0.21, 1.22, 1.38], ["O", 0.21, -1.22, 1.38], ["O", 2.28, 0.0, 0.03], ["Hf", 0.23, 0.0, 3.18], ["Hf", 0.23, 0.0, -3.32], ["O", -1.09, 3.44, 0.02], ["O", -1.09, -3.44, 0.02], ["O", -1.82, 0.0, -3.15], ["O", -1.83, 0.0, 3.2], ["Zr", -3.32, 0.0, -1.65], ["Zr", -3.31, 0.0, 1.7], ["O", 1.6, 3.41, 0.02], ["O", 1.6, -3.42, 0.02]], "0, not settled": [["O", 0.0, 1.26, -1.5], ["O", 0.0, 1.26, 1.5], ["O", 0.0, -1.27, 1.5], ["O", 0.0, -1.27, -1.5], ["O", -1.97, 0.0, 0.0], ["O", 1.97, 0.0, 0.0], ["Hf", 0.0, 0.0, -3.2], ["Hf", 0.0, 0.0, 3.2], ["O", -1.35, 3.45, 0.0], ["O", 1.35, 3.45, 0.0], ["O", -1.35, -3.45, 0.0], ["O", 1.35, -3.45, 0.0], ["Zr", -3.37, 0.0, 1.61], ["Zr", 3.37, 0.0, 1.61], ["Zr", 3.37, 0.0, -1.61], ["Zr", -3.37, 0.0, -1.61]], "-1, not settled": [["O", 0.0, -1.29, 1.53], ["O", 0.0, 1.29, -1.53], ["O", 0.0, 1.3, 1.55], ["O", 0.0, -1.3, -1.55], ["O", 2.13, 0.0, 0.0], ["O", -2.13, 0.0, 0.0], ["Hf", 0.0, 0.0, -3.18], ["Hf", 0.0, 0.0, 3.18], ["O", -1.35, 3.44, 0.0], ["O", -1.35, -3.44, 0.0], ["O", 1.35, 3.44, 0.0], ["O", 1.35, -3.44, 0.0], ["Zr", 3.39, 0.0, -1.59], ["Zr", 3.39, 0.0, 1.59], ["Zr", -3.39, 0.0, 1.59], ["Zr", -3.39, 0.0, -1.59]], "-2, not settled": [["O", 2.12, 0.0, 0.0], ["O", -2.12, 0.0, 0.0], ["O", 0.0, 1.38, -1.73], ["O", 0.0, -1.38, 1.73], ["O", 0.0, -1.38, -1.73], ["O", 0.0, 1.38, 1.73], ["Hf", 0.0, 0.0, -3.21], ["Hf", 0.0, 0.0, 3.21], ["O", 1.35, -3.44, 0.0], ["O", -1.35, -3.44, 0.0], ["O", -1.35, 3.45, 0.0], ["O", 1.35, 3.45, 0.0], ["Zr", 3.38, 0.0, 1.6], ["Zr", 3.38, 0.0, -1.6], ["Zr", -3.38, 0.0, 1.6], ["Zr", -3.38, 0.0, -1.6]]}}}, "notes": {"on all the methods": ["Charges from +3 to −3 were calculated, in a supercell of 72 atoms whose images lie 9.7 Å apart. There, at one mean-value k-point, away from Γ, VASP relaxed 70 defect structures with PBEsol, and then, with r²SCAN, the best at each charge that the defect held. A relaxation stops, often at its first step in the second functional, once it is predicted to gain under 4 meV more in the first or 8 meV in the second (16 after its first step), and that gain is counted. One that runs out of steps may have up to 50 meV left. The size correction (after Kumagai and Oba) uses a static permittivity of 27 to 32 by axis. Of the structures in PBEsol, 28 began from random distortions, at charges of +3, +1, 0, −1 and −2. Where PBEsol left other forms near the best there, the lowest few were relaxed in r²SCAN too. Last, two in PBEsol began from the best structure of a nearby charge. That stage found no clearly lower state that is counted.", "With r²SCAN, VASP also ran the states that are stable or nearly so in a larger supercell, of 144 atoms whose images lie 13.7 Å apart, but not every run there finished and came to rest. So they all keep the first cell's energies.", "Only the nearest neighbours are listed, so longer bonds may be left out.", "Every value leaves out spin–orbit coupling, which in r²SCAN hardly changes the host's gap.", "The host was relaxed with its symmetry kept. On a coarser k-mesh that both codes took, VASP's gap with the supercell's PAW files differs from our DFT code's in HSE06 by −0.014 eV (−0.3%), and in DD-RSH-CAM by −0.007 eV (−0.1%).", "DD-RSH-CAM's share of exact exchange comes from the electronic permittivity in r²SCAN, and wasn't made self-consistent. Fitted to the screening in the random-phase approximation on r²SCAN's bands, its inverse range is 1.44 Å⁻¹.", "The search can still miss a lower structure. In 91 settled defects of a random sample, twelve further random starting structures at each charge that they held lowered the least energy at some Fermi level by over 0.1 eV in 11, in r²SCAN's first supercell. The median of those falls was 0.4 eV (17% of the gap), and the largest 1.9 eV. Counting unstable charges too, 27 of 424 states fell by over 0.1 eV. This record's values include no such further random structures.", "To scale any error here, 0.1 eV is 1.9% of this crystal's gap in HSE06. The tests and other runs of ours that the methods' notes cite mostly used earlier builds of the programs."], "on r²SCAN": ["At a charge of +3, r²SCAN in our DFT code has a state with a net moment of 2.0 μB that lies 0.44 eV lower on the same structure. It has a carrier in a wide orbital, which that functional's narrow gap favours, so it may be false.", "Aligned by the mean electrostatic potential, HSE06's valence-band top lies 0.70 eV below r²SCAN's, and its conduction-band bottom 0.42 eV above r²SCAN's, whose gap is 4.17 eV with the supercell's settings. Unless it is said below, a deep level stays put while those edges move, so its depth changes by that edge's shift.", "At a charge of +3, it has 6 O at 1.73 to 2.28 Å, where Hf had 6 O at 2.09 Å. At a charge of 0, with three unpaired electrons and 97% of the atoms' spin on one Mn, it has 6 O at 1.96 Å, where Hf had 6 O at 2.09 Å. At a charge of −1, with four unpaired electrons and 94% of the atoms' spin on one Mn, it has 6 O at 2.00 to 2.13 Å, where Hf had 6 O at 2.09 Å. At a charge of −2, with five unpaired electrons and 95% of the atoms' spin on one Mn, it has 6 O at 2.12 to 2.21 Å, where Hf had 6 O at 2.09 Å.", "These energies put the crystal 53 meV per atom above its competing phases of other formulas, so it is taken as level with them, which narrows the chemical potentials' range or fixes them.", "The following capture's numbers are only for information, and aren't settled, since the energy of one of its two charges isn't. At a charge of −2 the defect can capture a hole from the valence-band top, which frees 2.75 eV. The atoms then move, by 2.0 amu^½ Å in mass-weighted distance, and give 1.15 eV to phonons, so the emission peaks at 1.60 eV. Of that relaxation, 0.31 eV is the correction for the cell's size, mostly for the ions' polarisation beyond it. The motion and its forces are only those within the cell. By the forces that set off that motion, the phonons' mean energy is 66 meV, and so the Huang–Rhys factor is 17. That makes the band 0.65 eV wide at half its height in the cold, and 0.70 eV at 300 K. The two states' parabolas cross 0.56 eV up, which is the classical barrier to capture without light. Any error in HSE06's gap passes into these energies.", "Where Mn has a partly filled d or f shell, its levels are less sure, since r²SCAN misplaces such a shell. At a charge of +3 a state with two unpaired electrons lay lowest in PBEsol, but had some of its charge in a band. So the one that was kept, with no unpaired electrons, may be an excited state, and that charge more stable than it seems.", "These further numbers aren't settled. A state at a charge of +2 isn't counted, since some of the charge is in a band. If it is counted, then by r²SCAN's own states, at +3, +2, +1, 0, −1, −2 and −3, (+3/+2) lies 0.07 eV above the valence-band top, and (+2/0) lies 0.14 eV above the valence-band top. A carrier in a wide orbital is counted from its band edge there, and moves with it from r²SCAN to HSE06. The energy of so spread a hole depends on the cell. At its one k-point, the perfect crystal's highest filled level lies 0.14 eV below the valence-band top.", "At a charge of +3, but for the move of the valence-band top to HSE06's, holes are bound hardly more deeply than in the perfect crystal, if at all, and may lie on the host. So that charge isn't counted. Whether a charge more positive than +2 is stable isn't known, since that turns on an energy that this method can't give. Whether a charge more negative than +2 is stable isn't known, since that turns on an energy that this method can't give.", "These numbers aren't settled, and are only for information. The charges that came out stable are +3, 0, −1 and −2. With the Fermi level at the valence-band top, the formation energy came out at 0.58 eV at a charge of +3, 5.76 eV or less at +2, 0.98 eV at +1, 0.92 eV at 0, 3.29 eV at −1 and 6.04 eV at −2. A bound isn't a run's energy, but that of the next charge with a weakly bound carrier added. Counted from the valence-band top, the runs put the level (+3/0) at 0.11 eV, the level (0/−1) at 2.37 eV and the level (−1/−2) at 2.75 eV. In mid-gap the formation energy came out at 0.65 eV.", "No formation energy is given at a charge of −3, where the spin that lay lowest in PBEsol had some of its charge in a band, so that the one that was kept may be an excited state.", "O₂ is taken as no richer than at 1000 K and 1 bar, and all else is at 0 K. No growth is in equilibrium with so unstable a crystal. ", "HSE06 often makes so wide a gap too narrow, by a few tenths of an eV or, in the widest, by over 2 eV, so levels may lie further from one edge or both than is given, and one just inside the true gap may be missed. The edges' error also passes into the formation energies of charged states, and of those with a shallow or localised carrier.", "The chemical potentials rest on energies at 0 K in r²SCAN, by our DFT code, of the elements, the host and any competing phases, each relaxed within its symmetry and searched for lower magnetic states in small cells. Those phases were picked from lists of known and predicted crystals by earlier calculations and learned potentials' estimates, so one may have been missed. Unmeasured cells that seem to be only the host with a little of the guest weren't counted.", "The formation energy depends only on the difference between the two chemical potentials, and other pairs may give the same."], "on HSE06": ["Our DFT code then relaxed the perfect cell and eleven of the defect's structures in HSE06, on the same lattice. The perfect cell's atoms moved by up to 0.01 Å, which gained 0.09 eV, and the defect's structures were given the same moves beforehand. The valence-band top and the gap of 5.36 eV are HSE06's by our DFT code for the crystal's own cell, whose atoms were relaxed likewise, but on a k-mesh and with its symmetry kept. That widened the gap by 0.06 eV.", "The study in r²SCAN has these doubts. At a charge of +3, but for the move of the valence-band top to HSE06's, holes are bound hardly more deeply than in the perfect crystal, if at all, and may lie on the host. So that charge isn't counted. Whether a charge more positive than +2 is stable isn't known, since that turns on an energy that this method can't give. Whether a charge more negative than +2 is stable isn't known, since that turns on an energy that this method can't give. The hybrid started only from its structures and what those became in the other hybrid, so a level beside a charge of +3 isn't settled here either.", "At a charge of +3 the last holes include some on the host's atoms, up to 5.0 Å from the guest. Their level of 0.20 eV is hardly deeper, if at all, than that of a hole in the perfect crystal, which we estimate at 0.24 eV. So that charge isn't counted. Whether a charge more positive than +1 is stable isn't known.", "At each structure's end our DFT code searched for a lower electronic state, with the net spin free. The atoms were held in that search, so it can miss a state that is lower only once they have moved. At a charge of −3 it found a state 2.76 eV lower, with a net moment of 4.0 μB, which isn't counted, since a carrier is in a band or a wide orbital there, which gains too much by exchange with itself in so small a cell.", "At a charge of +3 the defect was also relaxed from the structure and spin that it has in DD-RSH-CAM, which gave the state that counts, whose gain on relaxing is from there. At a charge of +1 the defect was also relaxed from the structure and spin that it has in DD-RSH-CAM, which gave the state that counts, whose gain on relaxing is from there.", "As the Fermi level rises through the gap, the defect's charge seems to go from +3 to +1, then 0, then −1, then −2. (+3/+1) isn't settled: at a charge of +2, a further electron may well be held like the one before it, but this method can't show by how much. Whatever that state's energy, the charges +3 and +1 cross 0.20 eV above the valence-band top and 5.16 eV below the conduction-band bottom. The charge of +1 may not be stable at all, since the state at a charge of +2 may lie lower. (+1/0) isn't settled, and came out 0.49 eV above the valence-band top and 4.87 eV below the conduction-band bottom. (0/−1) isn't settled, and came out 1.88 eV above the valence-band top and 3.48 eV below the conduction-band bottom. (−1/−2) isn't settled, and came out 2.56 eV above the valence-band top and 2.80 eV below the conduction-band bottom.", "Counting from the valence-band top, the study from r²SCAN's energies, in HSE06's gap of 5.30 eV on r²SCAN's structure, has (+3/0) unsettled at 0.11 eV; (0/−1) at 2.37 eV; (−1/−2) at 2.75 eV. Not all of that study's levels are settled.", "At a charge of +3, with two unpaired electrons and 50% of the atoms' spin on one Mn, it has 6 O at 1.90 to 1.93 Å, where Hf had 6 O at 2.10 Å. At a charge of +1, with two unpaired electrons and 74% of the atoms' spin on one Mn, it has 6 O at 1.86 to 2.02 Å, where Hf had 6 O at 2.10 Å. At a charge of 0, with three unpaired electrons and 97% of the atoms' spin on one Mn, it has 6 O at 1.96 Å, where Hf had 6 O at 2.10 Å. At a charge of −1, with four unpaired electrons and 94% of the atoms' spin on one Mn, it has 6 O at 2.00 to 2.16 Å, where Hf had 6 O at 2.10 Å. At a charge of −2, with five unpaired electrons and 91% of the atoms' spin on one Mn, it has 6 O at 2.14 to 2.22 Å, where Hf had 6 O at 2.10 Å.", "The defect's own relaxation in HSE06 gained 0.01 eV at +3, 0.01 eV at +1, 0.01 eV at 0, 0.00 eV at −1, 0.00 eV at −2 and 0.07 eV at −3.", "The following capture's numbers are only for information, and aren't settled, since its level isn't. At a charge of −1 the defect can capture an electron from the conduction-band bottom, which frees 2.80 eV. The atoms then move, by 2.0 amu^½ Å in mass-weighted distance, and give 1.61 eV to phonons, so the emission peaks at 1.20 eV. Of that relaxation, 0.40 eV is the correction for the cell's size, mostly for the ions' polarisation beyond it. The motion and its forces are only those within the cell. By the forces that set off that motion, the phonons' mean energy is 70 meV, and so the Huang–Rhys factor is 23. That makes the band 0.79 eV wide at half its height in the cold, and 0.84 eV at 300 K. The two states' parabolas cross 0.22 eV up, which is the classical barrier to capture without light. Any error in HSE06's gap passes into these energies.", "Where Mn has a partly filled d or f shell, its levels are less sure, since its starting structures and spins come from semilocal functionals, and a hybrid too can misplace such a shell.", "HSE06 often makes so wide a gap too narrow, by a few tenths of an eV or, in the widest, by over 2 eV, so levels may lie further from one edge or both than is given, and one just inside the true gap may be missed.", "The search can miss holes that are trapped on separate anions, and the hybrid was given a further start for them only where its notes say so, on one choice of atoms. So a state with several holes may lie lower than any here, by some tenths of an eV or more, which would move or add levels on the valence band's side."], "on DD-RSH-CAM": ["Our DFT code then relaxed the perfect cell and eleven of the defect's structures in DD-RSH-CAM, on the same lattice. The perfect cell's atoms moved by up to 0.02 Å, which gained 0.13 eV, and the defect's structures were given the same moves beforehand. The valence-band top and the gap of 6.52 eV are DD-RSH-CAM's by our DFT code for the crystal's own cell, whose atoms were relaxed likewise, but on a k-mesh and with its symmetry kept. That widened the gap by 0.09 eV. DD-RSH-CAM's share of exact exchange falls from 100% at short range to 22% at long range, which is the inverse of the crystal's electronic permittivity, and is half way between at 0.3 Å. Where a band edge is made of d levels whose shell isn't full, DD-RSH-CAM's gap can be far too wide: by 1 to 3 eV in the monoxides from MnO to NiO (Liu et al., 2020, J. Phys.: Condens. Matter 32, 015502). In our tests it is 0.7 eV too wide in TiO₂, whose shell is empty, and in LiCoO₂, whose cobalt has no moment, it is 6.5 eV where HSE06 gives 4.2.", "The study in r²SCAN has these doubts. At a charge of +3, but for the move of the valence-band top to HSE06's, holes are bound hardly more deeply than in the perfect crystal, if at all, and may lie on the host. So that charge isn't counted. Whether a charge more positive than +2 is stable isn't known, since that turns on an energy that this method can't give. Whether a charge more negative than +2 is stable isn't known, since that turns on an energy that this method can't give. The hybrid started only from its structures and what those became in the other hybrid, so a level beside a charge of +3 isn't settled here either.", "At a charge of +3 the last holes include some on the host's atoms, up to 5.0 Å from the guest. Their level of 1.19 eV is hardly deeper, if at all, than that of a hole in the perfect crystal, which we estimate at 1.14 eV. So that charge isn't counted. Whether a charge more positive than +1 is stable isn't known.", "At each structure's end our DFT code searched for a lower electronic state, with the net spin free. The atoms were held in that search, so it can miss a state that is lower only once they have moved. At a charge of +1 the state that counts is that search's, with two unpaired electrons, and lies 0.04 eV below the state with four unpaired electrons from which the search began, which is part of its gain on relaxing. At a charge of −3 it found a state 4.59 eV lower, with a net moment of 4.0 μB, which isn't counted, since a carrier is in a band or a wide orbital there, which gains too much by exchange with itself in so small a cell.", "At a charge of +3 the defect was also relaxed from the structure and spin that it has in HSE06, which gave no clearly lower state that it holds tightly. At a charge of +1 the defect was also relaxed from the structure and spin that it has in HSE06, which gave no clearly lower state that it holds tightly.", "As the Fermi level rises through the gap, the defect's charge seems to go from +3 to +1, then 0, then −1, then −2. (+3/+1) isn't settled: at a charge of +2, a further electron may well be held like the one before it, but this method can't show by how much. Whatever that state's energy, the charges +3 and +1 cross 1.19 eV above the valence-band top and 5.33 eV below the conduction-band bottom. The charge of +1 may not be stable at all, since the state at a charge of +2 may lie lower. (+1/0) isn't settled, and came out 1.52 eV above the valence-band top and 5.00 eV below the conduction-band bottom. (0/−1) isn't settled, and came out 1.74 eV above the valence-band top and 4.78 eV below the conduction-band bottom. (−1/−2) isn't settled, and came out 2.76 eV above the valence-band top and 3.76 eV below the conduction-band bottom.", "Counting from the valence-band top, the study from r²SCAN's energies, in HSE06's gap of 5.3 eV, has (+3/0) unsettled at 0.11 eV; (0/−1) at 2.37 eV; (−1/−2) at 2.75 eV. That puts (0/−1) 2.93 eV and (−1/−2) 2.55 eV below HSE06's conduction-band bottom. Not all of that study's levels are settled.", "At a charge of +3, with two unpaired electrons and 50% of the atoms' spin on one Mn, it has 6 O at 1.89 to 1.93 Å, where Hf had 6 O at 2.10 Å. At a charge of +1, with two unpaired electrons and 72% of the atoms' spin on one Mn, it has 6 O at 1.85 to 2.04 Å, where Hf had 6 O at 2.10 Å. At a charge of 0, with three unpaired electrons and 91% of the atoms' spin on one Mn, it has 6 O at 1.96 Å, where Hf had 6 O at 2.10 Å. At a charge of −1, with four unpaired electrons and 95% of the atoms' spin on one Mn, it has 6 O at 2.00 to 2.17 Å, where Hf had 6 O at 2.10 Å. At a charge of −2, with five unpaired electrons and 93% of the atoms' spin on one Mn, it has 6 O at 2.16 to 2.23 Å, where Hf had 6 O at 2.10 Å.", "The defect's own relaxation in DD-RSH-CAM gained 1.85 eV at +3, 0.97 eV at +1, 0.01 eV at 0, 0.01 eV at −1, 0.02 eV at −2 and 0.28 eV at −3.", "The following capture's numbers are only for information, and aren't settled, since its level isn't. At a charge of −1 the defect can capture an electron from the conduction-band bottom, which frees 3.76 eV. The atoms then move, by 2.0 amu^½ Å in mass-weighted distance, and give 1.80 eV to phonons, so the emission peaks at 1.97 eV. Of that relaxation, 0.42 eV is the correction for the cell's size, mostly for the ions' polarisation beyond it. The motion and its forces are only those within the cell. By the forces that set off that motion, the phonons' mean energy is 73 meV, and so the Huang–Rhys factor is 25. That makes the band 0.85 eV wide at half its height in the cold, and 0.90 eV at 300 K. The two states' parabolas cross 0.54 eV up, which is the classical barrier to capture without light. Any error in DD-RSH-CAM's gap passes into these energies.", "Where Mn has a partly filled d or f shell, its levels are less sure, since its starting structures and spins come from semilocal functionals, and a hybrid too can misplace such a shell.", "These further numbers aren't settled. Another state at a charge of −3 isn't counted, since some of the charge is in a band. If it is counted, then by DD-RSH-CAM's own states, at +3, +1, 0, −1, −2 and −3, (−2/−3) lies 0.05 eV below the conduction-band bottom. The energy of so spread an electron depends on the cell. At its one k-point, the perfect crystal's lowest empty level lies 0.22 eV above the conduction-band bottom, and the electron gains up to 0.41 eV by exchange with itself.", "The search can miss holes that are trapped on separate anions, and the hybrid was given a further start for them only where its notes say so, on one choice of atoms. So a state with several holes may lie lower than any here, by some tenths of an eV or more, which would move or add levels on the valence band's side."]}, "run_times": ["HSE06 single point, with a search for lower states, in our DFT code (72 atoms): 20 s on one H200.", "HSE06 relaxation, with a search for lower states, in our DFT code (72 atoms): 18 s on one H200.", "HSE06 band edges of the host in our DFT code (6 atoms): 9 s on 16 vCPUs (AMD EPYC).", "HSE06 relaxation of the host's own cell in our DFT code (6 atoms): 38 s on 8 vCPUs (Intel Xeon).", "HSE06 band edges of the host in our DFT code (6 atoms): 15 s on 8 vCPUs (AMD EPYC).", "HSE06 relaxation, with a search for lower states, in our DFT code, 11 runs (72 atoms): 948 to 5,431 s each on 8 vCPUs (AMD EPYC, Intel Xeon).", "DD-RSH-CAM single point, with a search for lower states, in our DFT code (72 atoms): 28 s on one H200.", "DD-RSH-CAM relaxation, with a search for lower states, in our DFT code (72 atoms): 21 s on one H200.", "DD-RSH-CAM band edges of the host in our DFT code (6 atoms): 15 s on 16 vCPUs (AMD EPYC).", "DD-RSH-CAM relaxation of the host's own cell in our DFT code (6 atoms): 37 s on 8 vCPUs (AMD EPYC).", "DD-RSH-CAM band edges of the host in our DFT code (6 atoms): 45 s on 8 vCPUs (Intel Xeon).", "DD-RSH-CAM relaxation, with a search for lower states, in our DFT code, 11 runs (72 atoms): 1,132 to 13,115 s each on 8 vCPUs (AMD EPYC, Intel Xeon).", "HSE06 single point, with a search for lower states, in our DFT code (72 atoms): 1,274 s on 8 vCPUs (Intel Xeon).", "DD-RSH-CAM single point, with a search for lower states, in our DFT code (72 atoms): 1,357 s on 8 vCPUs (Intel Xeon).", "HSE06 single point of a reference in our DFT code, 2 runs (2 to 29 atoms): 61 to 1,838 s each on 8 vCPUs (AMD EPYC).", "r²SCAN single point, with a search for lower states, in our DFT code, 5 runs (72 atoms): 73 to 292 s each on 8 vCPUs (AMD EPYC, Intel Xeon).", "r²SCAN single point of a reference in our DFT code, 2 runs (2 to 29 atoms): 7 to 104 s each on 8 vCPUs (AMD EPYC)."]}